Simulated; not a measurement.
{"formula": "S4I2O15", "space_group": "P1", "property": "Seebeck coefficient against doping and temperature", "of": {"carriers": "holes"}, "method": {"name": "Boltzmann equation at a constant relaxation time, on HSE06's bands with spin–orbit coupling, as our own script fitted them to its levels and r²SCAN's", "program": "The DFT code and BoltzTraP2 26.3.1", "known_error": "In our only tests with gaps over 1 eV in r²SCAN, on three oxides and TiCoSb, whose gaps reach 2.2 eV, it fell short of all 14 measured coefficients, typically by a third. Our checks add no k-points between the lines that a note describes, so a value can occasionally be off by several times what they show, above all where many bands cross near an edge, as in a supercell."}, "notes": ["Each mass is that of one parabolic band with as many holes and the same conductivity or Seebeck coefficient.", "The values without an axis are for grains of all orientations side by side. In so low a symmetry the axes are the conductivity's principal ones, which are found anew at each doping and temperature.", "While one sign of carrier conducts, the coefficient depends on how the relaxation time changes with energy, and not on its length. The second set of values has scattering in proportion to the density of states, which in doped crystals missed measurements by more, nearly always falling short, and sometimes had the wrong sign.", "The highest power factor is sought among the dopings of 10¹⁷ to 10²¹ per cm³ that give the coefficient the carriers' own sign, and leave the Fermi level within 0.5 eV of the gap.", "Doping only moves the Fermi level in the static crystal's bands, which is crude at 10²¹ per cm³. Phonon drag and polarons are left out, and whether the crystal can be so doped or so heated isn't calculated.", "The remaining notes are on the crystal's structure and ground state.", "The gap in r²SCAN+rVV10 is typically 20 to 30% too narrow, by our tests."], "caution": "Some of these results are doubtful; see the notes after them.", "values": {"net_doping_per_cm3": [1e+18, 1e+19, 1e+20, 1e+21], "seebeck_coefficient_microvolt_per_K": {"300 K": [648, 450, 256, 81], "600 K": [714, 516, 318, 119], "900 K": [742, 544, 345, 143]}, "seebeck_coefficient_with_scattering_by_density_of_states_microvolt_per_K": {"300 K": [588, 390, 195, 22], "600 K": [670, 472, 274, 79], "900 K": [712, 514, 315, 118]}, "seebeck_coefficient_by_axis_microvolt_per_K": {"best conducting": {"300 K": [659, 461, 268, 97], "600 K": [725, 527, 329, 128], "900 K": [747, 548, 350, 145]}, "second": {"300 K": [640, 441, 245, 77], "600 K": [711, 513, 315, 120], "900 K": [745, 546, 348, 148]}, "third": {"300 K": [641, 442, 245, 41], "600 K": [692, 493, 294, 87], "900 K": [726, 528, 329, 130]}}, "conductivity_over_relaxation_time_1e18_per_ohm_m_s": {"300 K": [0.0053, 0.052, 0.5, 3.3], "600 K": [0.0028, 0.028, 0.27, 2.1], "900 K": [0.0018, 0.018, 0.18, 1.4]}, "conductivity_over_relaxation_time_by_axis_1e18_per_ohm_m_s": {"best conducting": {"300 K": [0.0071, 0.07, 0.68, 5.1], "600 K": [0.0042, 0.041, 0.41, 3.3], "900 K": [0.0028, 0.028, 0.28, 2.3]}, "second": {"300 K": [0.0051, 0.051, 0.48, 3.0], "600 K": [0.0026, 0.025, 0.25, 1.9], "900 K": [0.0017, 0.017, 0.16, 1.3]}, "third": {"300 K": [0.0036, 0.035, 0.33, 1.8], "600 K": [0.0017, 0.017, 0.16, 1.0], "900 K": [0.00098, 0.0098, 0.095, 0.7]}}, "fermi_level_below_the_valence_band_top_eV": {"300 K": [-0.14, -0.08, -0.01, 0.07], "600 K": [-0.34, -0.22, -0.1, 0.03], "900 K": [-0.56, -0.38, -0.2, -0.01]}, "conductivity_mass_in_electron_masses": {"300 K": [5.4, 5.4, 5.6, 8.5], "600 K": [10, 10, 10, 14], "900 K": [15, 16, 16, 20]}, "seebeck_mass_in_electron_masses": {"300 K": [3.3, 3.3, 3.3, 2.8], "600 K": [2.8, 2.8, 2.7, 2.2], "900 K": [2.3, 2.3, 2.3, 1.9]}, "highest_power_factor_over_relaxation_time_1e10_W_per_m_K2_s": {"300 K": 3.8, "600 K": 3.9, "900 K": 3.4}, "doping_at_that_power_factor_per_cm3": {"300 K": 3e+20, "600 K": 4e+20, "900 K": 5e+20}, "seebeck_coefficient_at_that_power_factor_microvolt_per_K": {"300 K": 179, "600 K": 196, "900 K": 202}, "gap_of_these_bands_eV": 3.74}, "structure": {"cell": {"a": 5.309, "b": 6.693, "c": 8.983, "alpha": 96.04, "beta": 94.38, "gamma": 109.51}, "sites": [["S", "1a", 0, 0, 0], ["S", "1a", 0.162, 0.5359, 0.6264], ["S", "1a", 0.5729, 0.0429, 0.402], ["S", "1a", 0.815, 0.558, 0.046], ["I", "1a", 0.2999, 0.0287, 0.7165], ["I", "1a", 0.4944, 0.5532, 0.3293], ["O", "1a", 0.0551, 0.0684, 0.1579], ["O", "1a", 0.0734, 0.5507, 0.0235], ["O", "1a", 0.1487, 0.5391, 0.4578], ["O", "1a", 0.2467, 0.9646, 0.9402], ["O", "1a", 0.2985, 0.3954, 0.6731], ["O", "1a", 0.3236, 0.0275, 0.4791], ["O", "1a", 0.3864, 0.7648, 0.696], ["O", "1a", 0.4686, 0.8293, 0.2814], ["O", "1a", 0.5711, 0.3879, -0.0082], ["O", "1a", 0.6168, 0.2099, 0.3071], ["O", "1a", 0.7731, 0.7573, 0.9732], ["O", "1a", 0.7922, 0.0402, 0.5029], ["O", "1a", 0.8282, 0.6293, 0.2189], ["O", "1a", 0.8826, 0.1057, 0.9005], ["O", "1a", 0.9072, 0.5212, 0.674]], "relaxed_in": "r²SCAN+rVV10", "starting_structure": "a calculated one from the Materials Project"}, "ground_state": {"method": "r²SCAN+rVV10", "program": "dft", "energy_above_hull_meV_per_atom": 0, "magnetic_order": "none"}, "notes_on_the_results": {"notes": ["The holes are so heavy that they may hop rather than move in bands, which the calculation assumes.", "The bands are r²SCAN's, corrected by a fit to HSE06's own levels at 40 k-points. Near the edges the fit misses a point that is left out of it by about 2 meV, on average.", "The bands have a gap of 3.74 eV.", "Within 0.3 eV of their top, the valence bands have maxima at the zone-boundary point k = (0.5, 0, 0) (one valley). Here k is in the reciprocal axes of the conventional cell. Valleys with a barrier of under 15 meV between them count as one. Where two bands cross, the interpolation can make the crossing look like a valley.", "The sums count the calculated bands' states within 1.2 eV of the band edges, with BoltzTraP2's limit on the Fermi function's argument (fd._FD_XMAX) set to 60. For the second set, our script finds the mean squared velocity at each energy in bins of 0.005 meV, on up to eight randomly shifted k-meshes.", "BoltzTraP2 interpolated the bands from 2,011 k-points that symmetry leaves distinct, and misses further points near the edges by about 1 meV. The crystal's lattice planes lie up to 8.9 Å apart, so each k-point near a band edge was put on a line of 16 across the zone, at right angles to those planes. As a check, the sums were repeated with lines of half as many, and with a Fourier series that is smoother from one line to the next, each time with other random shifts. That changes the given tables of Seebeck coefficients and conductivities by 1% or less, with a coefficient's size taken as at least 86 μV/K and at most 500."]}, "run_times": {"this_property": ["r²SCAN single point (21 atoms, 40 k-points): 27 s on 4 vCPUs (AMD EPYC).", "r²SCAN single point (21 atoms, 140 k-points): 22 s on 16 vCPUs (AMD EPYC).", "r²SCAN single point with band energies, 2 runs (21 atoms, 40 k-points): 13 s (bands at 29 k-points) and 17 s (bands at 102 k-points) on 16 vCPUs (AMD EPYC).", "r²SCAN+SOC single point with band energies, 9 runs (21 atoms, 40 k-points): from 43 s (bands at 71 k-points) to 1.9 min (bands at 88 k-points) on 16 vCPUs, summing to 11 min.", "Gaussian-process model of a hybrid's correction to the bands, 3 runs: 5 to 6 s each on 4 vCPUs (AMD EPYC), summing to 16 s.", "HSE06+SOC single point with band energies, 3 runs (21 atoms, 18 k-points, light settings): from 80 s (bands at 12 k-points) to 3.1 min (bands at 9 k-points) on 32 vCPUs, summing to 7.1 min.", "r²SCAN+SOC single point with band energies, 15 runs (21 atoms, 40 k-points): from 79 s (bands at 98 k-points) to 7.1 min (bands at 99 k-points) on 16 vCPUs (Intel Xeon), summing to 42 min.", "BoltzTraP2, band interpolation and Boltzmann transport, 3 runs (21 atoms, 20 bands): from 44 s (1,007 irreducible k-points) to 59 s (2,011 irreducible k-points) on 4 vCPUs (AMD EPYC), summing to 2.5 min.", "BoltzTraP2, band interpolation and search for valleys (21 atoms, 20 bands, 539 irreducible k-points): 10 s on 4 vCPUs (AMD EPYC).", "Together these used 18 vCPU-hours."]}}